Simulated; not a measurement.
{"formula": "Na4Ga3Ge3O12I", "space_group": "P-43n", "property": "band gap under pressure", "method": {"name": "r²SCAN, from cells of slightly less and more volume with the shape and atoms relaxed, at 0 K", "program": "dft", "known_error": "In our tests of r²SCAN on nine mostly stiff crystals without moments, the gap's dE/d ln V was on average 1.0 eV from the measured one and its dE/dP 7 meV per GPa, though a soft crystal's error per GPa can be many times that."}, "notes": ["The slopes leave out spin–orbit coupling, which can change them.", "The remaining notes are on the crystal's structure and ground state.", "The gap in r²SCAN is typically 20 to 30% too narrow, by our tests.", "With spin–orbit coupling a gap in r²SCAN is usually too narrow, so it needn't be nearer the real one than the gap without."], "caution": "The crystal's structure or ground state is in some doubt; see the notes after the results.", "structure": {"cell": {"a": 9.261}, "sites": [["Na", "8e", 0.1888, 0.1888, 0.1888], ["Ga", "6c", 0.25, 0.5, 0], ["Ge", "6d", 0.25, 0, 0.5], ["O", "24i", 0.0729, 0.3584, 0.6484], ["I", "2a", 0, 0, 0]], "relaxed_in": "r²SCAN", "starting_structure": "a calculated one from the Materials Cloud three-dimensional crystals database, as copied in the data set Massive Atomic Diversity"}, "values": {"gap_slope_with_pressure_meV_per_GPa": 78.7, "gap_slope_with_log_volume_eV": -4.55, "least_direct_gap_slope_with_log_volume_eV": -4.57, "hydrostatic_bulk_modulus_GPa": 57.8}, "ground_state": {"method": "r²SCAN", "program": "dft", "energy_above_hull_meV_per_atom": 0, "band_gap_eV": 3.53, "band_gap_with_spin_orbit_eV": 3.27, "magnetic_order": "none"}, "notes_on_the_results": {"notes": ["With 2% less and more volume (steps of 0.02 in ln V), and the shape and atoms relaxed, the pressure changes by +1.21 and −1.10 GPa, which is a bulk modulus of 57.8 GPa.", "The r²SCAN gap changes by +89 meV when squeezed and by −93 meV when stretched, so dE/d ln V is −4.55 eV and dE/dP is 78.7 meV per GPa.", "The gap stays direct, so the least direct gap has nearly the same slope.", "The remaining notes are on the crystal's structure and ground state.", "The ground state's band edges weren't searched for again with spin–orbit coupling, so its gap with that may be too wide."]}, "run_times": {"this_property": ["r²SCAN relaxation in a fixed cell, 3 runs (46 atoms, 54 k-points, 4 steps): 21 to 59 s each on 16 vCPUs (AMD EPYC), summing to 2.1 min.", "r²SCAN single point with band energies, 3 runs (46 atoms, 3×3×3 k-mesh): from 14 s (bands at 7 k-points) to 15 s (bands at 6 k-points) on 16 vCPUs, summing to 44 s.", "Together these used 45 vCPU-minutes."]}}